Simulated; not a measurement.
{"formula": "C20H14F4I2N2O4", "space_group": "P-1", "property": "Bader charges", "method": {"name": "r²SCAN+rVV10, with Bader's analysis of the density", "program": "our DFT code", "known_error": "In our tests on over 100 crystals, our DFT code's and VASP's mean charges of an element differed by 0.01 e in the median, and by about 0.3 e at most, in perchlorates, where our DFT code's match a calculation with all the electrons."}, "notes": ["Sites are numbered by element in the order of the structure's list, and are given only where an element's atoms differ by 0.05 e or more.", "A Bader charge is not an oxidation state: in a salt it's usually smaller, and in an alloy it also counts how the atoms share the space.", "Our own script averages the atoms' charges, and gives any maximum of the density on a bond between two like atoms of a non-metal or metalloid to those atoms.", "The values leave out spin–orbit coupling.", "The remaining notes are on the crystal's structure and ground state.", "In a crystal of molecules, the gap in r²SCAN+rVV10 was typically 35 to 45% narrower than by G₀W₀ in our tests."], "structure": {"cell": {"a": 3.991, "b": 10.545, "c": 12.545, "alpha": 92.09, "beta": 97.93, "gamma": 90.15}, "sites": [["C", "2i", -0.0058, 0.1247, 0.4723], ["C", "2i", 0.1134, 0.9099, 0.4323], ["C", "2i", 0.1099, 0.0353, 0.4024], ["C", "2i", 0.2994, 0.1403, 0.9608], ["C", "2i", 0.33, 0.6423, 0.0007], ["C", "2i", 0.3442, 0.2132, 0.874], ["C", "2i", 0.3928, 0.7202, 0.9192], ["C", "2i", 0.3975, 0.5906, 0.1931], ["C", "2i", 0.466, 0.6753, 0.1062], ["C", "2i", 0.4772, 0.4561, 0.6253], ["H", "2i", 0.1561, 0.0522, 0.9478], ["H", "2i", 0.1787, 0.5575, 0.9813], ["H", "2i", 0.2349, 0.1833, 0.7932], ["H", "2i", 0.2927, 0.6961, 0.8361], ["H", "2i", 0.2559, 0.5483, 0.3843], ["H", "2i", 0.3211, 0.4148, 0.5547], ["H", "2i", 0.408, 0.5545, 0.6408], ["O", "2i", 0.1926, 0.5043, 0.18], ["O", "2i", 0.414, 0.3796, 0.7129], ["N", "2i", 0.4259, 0.1727, 0.0624], ["I", "2i", 0.2551, 0.0868, 0.255], ["F", "2i", -0.0206, 0.2478, 0.4483], ["F", "2i", 0.2246, 0.8184, 0.3692]], "relaxed_in": "r²SCAN+rVV10", "starting_structure": "a measured one from the Crystallography Open Database"}, "values": {"mean_charges_e": {"C": 0.42, "H": 0.08, "O": -1.18, "N": -1.31, "I": 0.3, "F": -0.68}, "charges_of_unlike_sites_e": {"C1": 0.58, "C2": 0.59, "C3": -0.16, "C4": 0.56, "C5": -0.01, "C6": -0.02, "C7": 0.56, "C8": 1.66, "C9": -0.02, "C10": 0.43, "H1": 0.07, "H2": 0.11, "H3": 0.1, "H4": 0.09, "H5": 0.06, "H6": 0.06, "H7": 0.06, "O1": -1.22, "O2": -1.14}, "mean_basin_volumes_Å3": {"C": 9.2, "H": 6.6, "O": 15.9, "N": 14.7, "I": 40.4, "F": 16.2}}, "ground_state": {"method": "r²SCAN+rVV10", "program": "our DFT code", "energy_above_hull_meV_per_atom": 341, "magnetic_order": "none"}, "notes_on_the_results": {"notes": ["The remaining notes are on the crystal's structure and ground state.", "Its volume ends 8% smaller than in the measured structure from which it began. The calculation leaves out thermal and zero-point expansion."]}, "run_times": {"this_property": ["Our DFT code, r²SCAN+rVV10 single point with Bader charges (46 atoms, 90 k-points): 51 s on 16 vCPUs (Intel Xeon)."]}}